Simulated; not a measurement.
{"formula": "Ba2SrO3", "space_group": "P-3m1", "property": "electronic permittivity and Born charges", "method": {"name": "HSE06 perturbation theory, with the ions held, on the structure from r²SCAN", "program": "dft", "known_error": "In our tests of HSE06 on 19 crystals without moments, the electronic permittivity was typically 2% from the measured one, and at worst 35% too low."}, "notes": ["The indices and the reflectance, at normal incidence, hold well below the gap and above the vibrations, and the polarisability is by Clausius and Mossotti's relation.", "Tensors have x along a and y in the plane of a and b, and a Born tensor is that of the atom at its site's listed position, with a row for each direction of the field. An element's sites are numbered in the structure's order.", "The structure's stability wasn't tested in HSE06.", "The remaining notes are on the crystal's structure and ground state.", "The gap in r²SCAN is typically 20 to 30% too narrow, by our tests."], "values": {"electronic_permittivity": 3.6, "refractive_index": 1.9, "principal_refractive_indices": [1.896, 1.897, 1.897], "birefringence": 0.0, "reflectance_below_the_gap": 0.096, "electronic_polarisability_Å3_per_formula_unit": 13.2, "electronic_permittivity_tensor": [[3.6, 0, 0], [0, 3.6, 0], [0, 0, 3.6]], "born_charges_e": [{"site": "Ba", "mean": 2.66}, {"site": "Sr", "mean": 2.45, "tensor": [[2.42, 0, 0], [0, 2.42, 0], [0, 0, 2.51]]}, {"site": "O1", "mean": -2.65, "tensor": [[-2.65, 0, 0], [0, -2.65, 0], [0, 0, -2.66]]}, {"site": "O2", "mean": -2.56, "tensor": [[-2.54, 0, 0], [0, -2.54, 0], [0, 0, -2.58]]}]}, "structure": {"cell": {"a": 3.822, "c": 9.419}, "sites": [["Ba", "2d", "1/3", "2/3", 0.3265], ["Sr", "1a", 0, 0, 0], ["O", "1b", 0, 0, 0.5], ["O", "2d", "1/3", "2/3", 0.8467]], "relaxed_in": "r²SCAN", "starting_structure": "a calculated one from the Open Quantum Materials Database"}, "ground_state": {"method": "r²SCAN", "program": "dft", "energy_above_hull_meV_per_atom": 21, "magnetic_order": "none"}, "run_times": {"this_property": ["HSE06 single point (6 atoms, 50 k-points): 7 s on 16 vCPUs (AMD EPYC).", "HSE06 DFPT permittivity and Born charges with their ground state (6 atoms, 50 k-points, 72-point k-mesh for the field's response in a reduced basis, 400-point k-mesh for the sum of the electric susceptibility, 32-point k-mesh for the exact exchange in that response): 7.1 min on 16 vCPUs (AMD EPYC).", "Together these used 1.9 vCPU-hours."]}}